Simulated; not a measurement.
{"formula": "TiTe2", "space_group": "P-3m1", "property": "relaxed structure and ground state", "method": {"name": "vdW-DF3-opt2", "program": "VASP 6.6.1", "in_general": "The crystal is relaxed with density functional theory in VASP, a plane-wave PAW code, using vdW-DF3-opt2, a nonlocal van der Waals functional, with spin. DFT starts from a learned potential's guess (PET-MAD or PET-OMat) where that lies near the starting structure, and from the starting structure too where the guess goes far. A few collinear magnetic orders are tried wherever a moment survives, and the relaxation keeps the starting symmetry unless such an order lowers it. All this is at 0 K, for perfectly ordered crystals, without zero-point energy, spin–orbit coupling or a Hubbard U. VASP gives the energies, forces and stresses, and our own optimiser moves the atoms and the cell, with the stress corrected for the finite cutoff."}, "structure": {"cell": {"a": 3.744, "c": 6.497}, "sites": [["Ti", "1a", 0, 0, 0], ["Te", "2d", "1/3", "2/3", 0.2649]], "relaxed_in": "vdW-DF3-opt2", "starting_structure": "a measured one from the Crystallography Open Database", "before_relaxation": {"space_group": "P-3m1", "cell": {"a": 3.777, "c": 6.498}, "sites": [["Ti", "1a", 0, 0, 0], ["Te", "2d", "1/3", "2/3", 0.2628]]}}, "values": {"volume_Å3_per_atom": 26.3, "density_g_per_cm3": 6.38, "formation_energy_eV_per_atom": -0.711, "band_gap_eV": 0.0, "magnetic_order": "none"}, "measured": ["Measured at an unlisted temperature: a = 3.777 Å and c = 6.498 Å (Arnaud and Chevreton, Journal of Solid State Chemistry, 1981; COD 1008063). The relaxed volume is 1.8% smaller. In the measured cell, the relaxed fractional coordinates put every atom within 0.02 Å of its measured place."], "notes_on_the_results": {"notes": ["Relaxed TiTe₂: space group P-3m1, 3 atoms in the primitive cell, 26.30 Å³ per atom, 6.38 g/cm³", "Neighbours: Ti has 6 Te at 2.76 Å [TiTe₆ octahedron, angles 85 to 95°]. Te has 3 Ti at 2.76 Å. The shortest Ti–Ti distance is 3.74 Å.", "The strongest bonds, judged by their lengths, form layers, and the shortest contact between those is Te–Te at 3.74 Å.", "Formation energy: −0.711 eV per atom, from ω-Ti (space group P6/mmm; vdW-DF3-opt2 puts this form 12 meV per atom lower than hcp Ti) and trigonal Te (space group P3_121).", "Magnetism: no moments. No lower state came from starting with parallel spins.", "Band gap (vdW-DF3-opt2): none, so it is a metal. The density of states at the Fermi level, averaged over about 0.1 eV, is 0.52 per eV per atom."]}, "run_times": {"this_calculation": ["VASP, vdW-DF3-opt2 single point, 3 runs (3 atoms, light settings): from 17 s (375 k-points) to 37 s (375 k-points, spin-polarised) on 16 vCPUs, summing to 72 s.", "The learned potential PET-OMat, finite-difference Hessian to precondition DFT's relaxation, 2 runs (3 atoms): 10 to 11 s each on 4 vCPUs (AMD EPYC).", "VASP, vdW-DF3-opt2 relaxation, 2 runs (3 atoms): 2.1 min (288 k-points, 6 steps) and 2.7 min (1,536 k-points, 3 steps) on 16 vCPUs (AMD EPYC).", "VASP, vdW-DF3-opt2 single point with band energies (3 atoms, 648 k-points, bands at 161 k-points): 45 s on 16 vCPUs (Intel Xeon).", "Together these used 1.8 vCPU-hours."]}}